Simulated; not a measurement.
{"formula": "LaAsS", "space_group": "I4/mmm", "property": "relaxed structure and formation energy", "method": {"name": "r²SCAN", "program": "dft", "known_error": "On compounds other than oxides and halides in our tests, it missed measured formation enthalpies by 0.06 eV per atom and volumes by 1.6% on average. Its competing phases and elements may have used any of our builds. Put on one zero, their energies agreed within 0.13 meV per atom in nine of ten, but about one magnetic run in fifty ended in another state."}, "notes": ["A learned potential took the relaxation's first steps, and DFT finished it. No distortion of lower symmetry was looked for, except any that an order of spins or orbitals brings, so the crystal may be unstable against one.", "The hull is built from a list of measured and predicted phases of these elements, in the same method. Most of those were relaxed by a learned potential and then loosely by DFT, which in a few left the potential's cell as it was.", "The states at the Fermi level are averaged over about 0.1 eV."], "structure": {"cell": {"a": 3.992, "c": 17.886}, "sites": [["La", "4e", 0, 0, 0.1458], ["As", "4c", 0, 0.5, 0], ["S", "4e", 0, 0, 0.3134]], "relaxed_in": "r²SCAN", "before_relaxation": {"source": "a calculated one from the Alexandria database", "space_group": "I4/mmm", "cell": {"a": 3.998, "c": 17.869}, "sites": [["La", "4e", 0, 0, 0.1464], ["As", "4c", 0, 0.5, 0], ["S", "4e", 0, 0, 0.3139]]}}, "values": {"formation_energy_eV_per_atom": -1.857, "energy_above_hull_meV_per_atom": 49, "cohesive_energy_eV_per_atom": 5.11, "band_gap_eV": 0.0, "states_at_fermi_level_per_eV_per_atom": 0.09, "unenhanced_sommerfeld_coefficient_mJ_per_K2_per_mol_of_atoms": 0.21, "density_g_per_cm3": 5.73, "volume_Å3_per_atom": 23.75, "magnetic_order": "none", "dimensions_of_bonding": 3, "is_polar": false, "nearest_neighbours_Å": {"As–As": 2.82, "La–S": 2.92}, "neighbours": {"La": "5 S (4 at 2.92 and 1 at 3.00 Å) and 4 As at 3.28 Å", "As": "4 As at 2.82 Å and 4 La at 3.28 Å", "S": "5 La (4 at 2.92 and 1 at 3.00 Å)"}, "shortest_distances_of_other_pairs_Å": {"La–La": 3.99}, "lowest_mixture_of_other_formulas": [{"formula": "La2S3", "space_group": "Pnma", "share_of_atoms": 0.556, "formation_energy_eV_per_atom": -2.517, "structure_is_from": "the Materials Project"}, {"formula": "LaAs2", "space_group": "P2_1/c", "share_of_atoms": 0.333, "formation_energy_eV_per_atom": -1.237, "structure_is_from": "the Materials Project"}, {"formula": "As", "share_of_atoms": 0.111}], "energy_above_that_mixture_meV_per_atom": -46}, "notes_on_the_results": {"notes": ["Through its 4 As and 5 S, La shares faces with 5 La, edges with 4 La, and corners with 8 La.", "The formation energy is relative to double hcp La, black As (not its usual form) and orthorhombic S₈.", "The crystal lies 49 meV per atom above another structure of this formula, in space group Pnma. That structure has a formation energy of −1.906 eV per atom and 24.3 Å³ per atom, and is listed with 24 atoms in its primitive cell. On its own mesh of k-points, that structure's gap is 0.5 eV in r²SCAN (a full calculation, which looks between those k-points, may find it up to 1 eV narrower, or closed).", "No lower state came from starting with parallel spins.", "It has no gap, as the valence and conduction bands overlap, by at least 0.26 eV."]}, "run_times": {"relaxation_and_ground_state": ["The learned potential PET-MAD, first guess at the structure, which DFT may not use (6 atoms): 10 s on 4 vCPUs (Intel Xeon).", "r²SCAN single point, 6 runs (6 atoms): from 7 s (243 k-points, light settings) to 20 s (64 k-points, spin-polarised) on 4 vCPUs (Intel Xeon), summing to 75 s.", "r²SCAN relaxation (6 atoms, 243 k-points, 5 steps): 25 s on 4 vCPUs (Intel Xeon).", "r²SCAN relaxation (6 atoms, 675 k-points, 4 steps): 9 s on 16 vCPUs (Intel Xeon).", "r²SCAN single point with band energies, 3 runs (6 atoms, 400 k-points): from 14 s (bands at 87 k-points) to 21 s (bands at 157 k-points) on 4 vCPUs (Intel Xeon), summing to 51 s.", "r²SCAN single point with band energies (6 atoms, 400 k-points, bands at 462 k-points): 19 s on 16 vCPUs (Intel Xeon).", "Together these used 18 vCPU-minutes."]}}